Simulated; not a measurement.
{"material": "amorphous As₃₉Sb₇Se₅₄", "family": "chalcogenide glasses", "design": {"Ge": 0, "As": 39, "Sb": 7, "Si": 0, "Ga": 0, "chalcogens": {"Se": 100}}, "nominal_atomic_percent": {"As": 39, "Sb": 7, "Se": 54.0}, "method": "A learned potential (a NEP fitted to r²SCAN-D3) cooled 16 melts of about 400 atoms from 1400 K at 0.5 K/ps in LAMMPS. The melts were cooled under 0.1 GPa, which was then released. The densities and neighbours are the potential's, at 300 K, over the 16 that stayed amorphous. The mean coordination counts an atom's neighbours, which lie within 1.18 times the sum of the covalent radii. The neighbours are counted in the same way. The rest are means over small cells, which the potential quenched faster. r²SCAN-D3 in the DFT code relaxed the atoms without spin, in a cell whose volume the potential had set, and HSE06 was run on the result. A gap lies between a cell's highest filled and lowest empty levels at Γ. The gap without tail states leaves about four orbitals per hundred atoms out of each band. The formation energy is from the elements' crystals, with no correction. The quench is many orders of magnitude faster than any real melt's, and the glass has no hydrogen or pores, so a deposited film may be denser or lighter. This composition may crystallise or unmix when it is really melted. In tests r²SCAN-D3 lowered the potential's resting cells by 20 to 75 meV/atom, so the potential's structures are approximate. No glass with Sb and without Ge was compared with measurements. In such selenides this potential has given Sb four Se at 2.72 Å, where measured Ge–Ga–Sb–Se glasses have three at 2.58 Å, so this network may be its artefact.", "check_against_measurements": {"summary": "This method's density was compared with 44 bulk chalcogenide glasses. It was 5% low on average and 12% low at worst, and a change between any two was off by 4.4% (root mean square). Between like glasses of one series it did no better than keeping the volume of an atom constant. The error follows the composition, for a reason that is unchecked. Ge–As–Se glasses with at most 25% Ge and at least 60% Se were 6 to 10% too light and GeS₂ 12%, while selenides with 33 to 40% Ge were within 2%, glasses with Ga within about 3%, and tellurides 0 to 5% too light. The number density is the same quantity over the known mean mass, so it has the same errors. No deposited film was compared, and nor was any gap, formation energy or coordination number.", "properties": {"density": {"bar": "met", "least_change_taken_as_resolved": "13%"}, "number density": {"bar": "met", "least_change_taken_as_resolved": "13%"}}}, "density_g_per_cm3": {"mean": 4.424, "standard_error": 0.006}, "atoms_per_nm3": {"mean": 33.14, "standard_error": 0.045}, "mean_coordination": {"mean": 2.482, "standard_error": 0.002}, "formation_energy_ev_per_atom": {"mean": -0.044, "standard_error": 0.002}, "r2scan_gap_ev": {"mean": 1.035, "standard_error": 0.161}, "r2scan_gap_without_tail_states_ev": {"mean": 1.636, "standard_error": 0.032}, "hse06_gap_ev": {"mean": 1.413, "standard_error": 0.195}, "hse06_gap_without_tail_states_ev": {"mean": 2.094, "standard_error": 0.033}, "each_glass_density_g_per_cm3": [4.423, 4.385, 4.408, 4.463, 4.421, 4.414, 4.456, 4.415, 4.406, 4.403, 4.428, 4.415, 4.443, 4.413, 4.409, 4.477], "neighbours": {"As": {"As": {"number": 0.752, "distance_angstrom": 2.528}, "Sb": {"number": 0.016, "distance_angstrom": 2.738}, "Se": {"number": 2.243, "distance_angstrom": 2.432}}, "Sb": {"As": {"number": 0.092, "distance_angstrom": 2.738}, "Se": {"number": 3.009, "distance_angstrom": 2.643}}, "Se": {"As": {"number": 1.62, "distance_angstrom": 2.432}, "Sb": {"number": 0.39, "distance_angstrom": 2.643}, "Se": {"number": 0.009, "distance_angstrom": 2.379}}}, "small_cells": {"asked": 6, "relaxed": 6, "with_hse06": 6, "whose_relaxation_ended_early": 0, "with_crystalline_order": 0}, "run_times": ["a learned potential's quench at 0.5 K/ps in LAMMPS, 4 melts to a run, 4 runs (400 atoms): 5,578 to 5,833 s each on 4 vCPUs (AMD EPYC).", "a learned potential's quench of 6 small cells in LAMMPS (82 atoms): 216 s on 4 vCPUs (AMD EPYC).", "r²SCAN-D3 relaxation, 6 runs (79 to 82 atoms): 150 to 510 s each on 16 vCPUs (AMD EPYC, Intel Xeon).", "r²SCAN-D3 single point, 6 runs (79 to 82 atoms): 8 to 34 s each on 16 vCPUs (AMD EPYC, Intel Xeon).", "HSE06 single point, 6 runs (79 to 82 atoms): 27 to 95 s each on 16 vCPUs (AMD EPYC, Intel Xeon)."]}